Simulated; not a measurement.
{"formula": "Hf4BN2", "space_group": "Cmcm", "property": "plasma frequency and Fermi velocity", "method": {"name": "r²SCAN", "program": "The DFT code and BoltzTraP2 26.3.1", "known_error": "In our tests on 28 metals, its plasma frequencies missed the measured ones by 13% in the median and were mostly too high, most of all in the magnets Fe and FeSn, at 1.7 and 2.6 times the measured."}, "notes": ["BoltzTraP2 interpolated the bands from 207 irreducible k-points. The sums over the Fermi surface are at 300 K, without spin–orbit coupling. The plasma frequency is Drude's, unscreened. All electrons are taken to have one mean free path λ, which isn't calculated. Correlations that make electrons heavier are left out."], "structure": {"cell": {"a": 3.276, "b": 10.559, "c": 11.003}, "sites": [["Hf", "4a", 0, 0, 0], ["Hf", "4c", 0, 0.4441, 0.25], ["Hf", "8f", 0, 0.2719, 0.6165], ["B", "4c", 0, 0.1079, 0.25], ["N", "8f", 0, 0.3649, 0.0636]], "relaxed_in": "r²SCAN", "starting_structure": "a calculated one from the Alexandria database"}, "values": {"plasma_frequency_eV": 3.12, "rms_fermi_velocity_1e5_m_per_s": 4.28, "resistivity_times_mean_free_path_1e-16_ohm_m2": 24.1, "lowest_plasma_frequency_eV": 2.71, "highest_plasma_frequency_eV": 3.48, "resistivity_times_mean_free_path_along_best_axis_1e-16_ohm_m2": 19.7, "resistivity_times_mean_free_path_along_worst_axis_1e-16_ohm_m2": 34.4}, "ground_state": {"method": "r²SCAN", "program": "dft", "energy_above_hull_meV_per_atom": 57, "magnetic_order": "none"}, "notes_on_the_results": {"notes": ["The plasma frequency is 3.48 eV along a, 3.14 along b and 2.71 along c, with a root mean square of 3.12. On their own k-mesh, these sums have 0.28 states per eV and atom at the Fermi level.", "The resistivity times λ is 19.7 × 10⁻¹⁶ Ω m² along a, 22.4 along b and 34.4 along c, with a harmonic mean of 24.1."]}, "run_times": {"this_property": ["r²SCAN single point with band energies, 3 runs (14 atoms, 240 k-points): from 16 s (bands at 96 k-points) to 35 s (bands at 320 k-points) on 16 vCPUs (AMD EPYC), summing to 73 s.", "BoltzTraP2, band interpolation and Boltzmann transport, 2 runs (14 atoms, 7 bands): 4 s (96 irreducible k-points) and 4 s (207 irreducible k-points) on 4 vCPUs (Intel Xeon).", "Together these used 20 vCPU-minutes."]}}